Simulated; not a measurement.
{"formula": "Co2PtSb6", "space_group": "P-31m", "property": "optical response and colour of a metal", "method": {"name": "r²SCAN", "program": "dft", "known_error": "In our tests on 21 metals, its reflectance near 633 nm missed the measured one by 4 percentage points in the median, but by 19 to 28 in copper, TiN and AuAl₂, and in an earlier test by 38 in VN."}, "notes": ["The spectrum is that of independent particles, without local fields or spin–orbit coupling. The free electrons' damping isn't calculated, but taken as 0.1 eV. The transitions between bands are smeared by 0.1 eV, and their lifetimes, which would smooth peaks and dips, are left out.", "A reflectance is a flat surface's at normal incidence, and the colour is that of its mirror reflection in daylight. They and ε are means over polarisations. The film is free-standing and has that mean ε, and the sunlight is AM1.5G. The sphere is far smaller than the wavelength, and a value for a range is a mean over photon energy.", "The lowest plasmon is taken as the first energy at which ε₁ rises through zero with an ε₂ under 2, or under 5 if that zero is sharp. The strongest peak of energy loss can lie far higher. Over 8 eV ε₁ often grazes zero, so the plasmon can be many eV wide, and another zero could have counted. Its energy hasn't been tested against measurement.", "The remaining notes are on the crystal's structure and ground state.", "r²SCAN puts the magnetic metals Cr, Fe and Co too low in energy beside many of their compounds, so one that has been made can seem unstable, most of all where that element is among its competing phases."], "values": {"unscreened_plasma_energy_of_free_electrons_eV": 3.52, "least_unscreened_plasma_energy_over_polarisations_eV": 3.26, "polarisation_of_plasmon_and_onset": "along c", "lowest_plasmon_eV": 16.83, "interband_onset_eV": null, "reflectance_percent": {"450 nm": 63, "550 nm": 61, "633 nm": 57, "650 nm": 57}, "permittivity_at_633_nm": {"ε1": 17, "ε2": 33}, "interband_ε2": {"0.5 eV": 39, "0.75 eV": 18, "1 eV": 16, "1.25 eV": 16, "1.5 eV": 23, "2 eV": 34, "3 eV": 21, "5 eV": 7.3}, "colour_CIELAB": {"L*": 82, "a*": -1, "b*": -2, "C*": 3}, "sunlight_absorbed_by_an_opaque_piece_percent": 44, "daylight_through_a_10_nm_film_percent": 11, "width_of_hyperbolic_range_eV": 0.0, "absorption_of_a_small_sphere_in_water_um2_per_um3": {"400 to 700 nm": 8.5, "700 to 1350 nm": 3.3}, "mean_interband_ε2_from_800_to_2500_nm": 20}, "structure": {"cell": {"a": 6.636, "c": 5.114}, "sites": [["Co", "2c", "1/3", "2/3", 0], ["Pt", "1b", 0, 0, 0.5], ["Sb", "6k", 0.359, 0, 0.2547]], "relaxed_in": "r²SCAN", "starting_structure": "a calculated one from the Alexandria database"}, "ground_state": {"method": "r²SCAN", "program": "dft", "energy_above_hull_meV_per_atom": 95, "magnetic_order": "none"}, "notes_on_the_results": {"notes": ["The free electrons' plasma energy is 3.52 eV (3.3 across c and 4.0 along c). The plasmon is given for light polarised along c, where the crystal conducts best. That polarisation's ε₁ first rises through zero at 0.95 eV, but with an ε₂ of 9.5 that is too damped to count as a plasmon. The lowest zero that is sharp, or has little loss, is the plasmon at 16.83 eV.", "Up to 8 eV, the mean ε₂ of the transitions between bands has a local peak of 37 at 2.2 eV. For light polarised along c, the ε₂ of the transitions between bands is already over 1 at 0.3 eV, the lowest energy that is looked at, so no onset is given. A clear window, in which it stays under 1 just above the plasmon, is looked for only where the plasmon lies under 5 eV.", "At 633 nm, depending on the polarisation, it reflects 58% across c and 55% along c, a contrast of 3 points.", "Between 0.5 and 5 eV, a small sphere of it in water absorbs with its most prominent peak at 0.92 eV, where its cross-section for each volume is 5.2 μm² per μm³ and ε is −2.1 + 9.9i for the polarisation that absorbs most. By 5 eV that cross-section has risen further, to 69. The sphere's plasmon needs ε₁ near −3.5 and a small ε₂.", "From 0.76 eV to 0.94 eV, ε₁ is negative for one polarisation and positive for another, and that is the widest of several such stretches. But to count as hyperbolic it has to be larger in size than ε₂ in both, and no such range is 0.05 eV wide. Within that stretch it comes nearest at 0.87 eV, where ε is 10 + 19i across c and −6.7 + 11i along c."]}, "run_times": {"this_property": ["r²SCAN single point with independent-particle optics (9 atoms, 324 k-points, 143 bands, k·p interpolation between the k-points): 92 s on 4 vCPUs (Intel Xeon)."]}}